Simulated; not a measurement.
{"formula": "LaYIrO6", "space_group": "P-31c", "property": "magnetocrystalline anisotropy and orbital moments", "method": {"name": "r²SCAN with spin–orbit coupling, in the projected form, by second variation", "program": "dft", "known_error": "Our tests hardly cover such a crystal, and so don't give its error. r²SCAN has no unique form for spins that can tilt. On 60 random magnets with small cells, in the DFT code but with older PAW data and coarser k-meshes, the spin–orbit part in its multicollinear form, which we trust less, differed from the projected form's by a median of 21%, and had the other sign for 6. In the projected form, second variation came within 10% of self-consistent runs for 56 of the 58 of those that had both."}, "notes": ["These values belong to the calculated collinear order, which may well not be the real one, and another order would have others.", "With so heavy an element, second variation can be a third off a self-consistent result.", "With 4d and 5d ions we have set three insulators against measurements, whose sizes are uncertain by a factor of two or three. For SrRu₂O₆ and NaOsO₃ r²SCAN gave the measured easy axis, but a smaller size, by up to about five times, or fifteen with canting left out. For (NH₄)₂ReF₆, with rubidium standing in for its ammonium, it gave about twice the size that a powder's susceptibility suggests, and the other sign.", "The anisotropy is for 0 K, and includes the dipolar energy. We haven't tested the orbital moments against measurements.", "The remaining notes are on the crystal's structure and ground state.", "With spin–orbit coupling a gap in r²SCAN is usually too narrow, so it needn't be nearer the real one than the gap without.", "The magnetic orders were compared without spin–orbit coupling, which is strong on Ir, and can change which is lowest.", "r²SCAN can choose the wrong magnetic order, or give one to a crystal that really has none."], "caution": "The crystal's structure or ground state is in some doubt; see the notes after the results.", "values": {"anisotropy_constant_MJ_per_m3": 3.23, "anisotropy_energy_meV_per_magnetic_atom": 2.7, "easy_axis": "[102]", "hard_axis": "[1 0 −0.15]", "direction_is_clear_of_the_known_error": null, "orbital_moments_μB": {"spins along [102]": {"Ir": -0.031, "O": 0.01}, "spins along [120]": {"Ir": -0.026, "O": 0.011}}}, "structure": {"cell": {"a": 5.516, "c": 10.064}, "sites": [["La", "2b", 0, 0, 0], ["Y", "2c", "1/3", "2/3", 0.25], ["Ir", "2d", "2/3", "1/3", 0.25], ["O", "12i", 0.0428, 0.3803, 0.6409]], "relaxed_in": "r²SCAN", "starting_structure": "a calculated one from the Alexandria database"}, "ground_state": {"method": "r²SCAN", "program": "dft", "energy_above_hull_meV_per_atom": 64, "magnetic_order": "antiferromagnetic"}, "notes_on_the_results": {"notes": ["In the calculated order, spins are opposed in 2/3 of the Ir–Ir pairs at 5.52 Å and in 2/3 at 5.96 Å. The real crystal's pattern can be another.", "These values may be far off, even in sign, since it is an insulator whose Ir has a d orbital of the minority spin that is 51% full.", "Spin–orbit coupling is added to the collinear state by second variation. In r²SCAN the spin moments within atomic spheres are Ir ±1.17, O ±0.17 μB. Without spin–orbit coupling, and on a rough k-mesh, the gap is about 0.7 eV.", "The easiest direction comes out as [102]. Spins along [120] cost 2.67 meV per magnetic atom more, and along [1 0 −0.15], the hardest, 2.96. The barrier between the first two is K = 3.23 MJ/m³, to within about 0.02 from the k-points and their smearing. The order has less symmetry than the crystal, and this is for the domain whose spins are reversed by the shortest step along [110] and kept by that along a.", "In meV per magnetic atom, the energy along [120] less that along [102] is made of +2.66 from spin–orbit coupling in second variation and +0.01 from the dipolar fields between the atoms (without a sample's shape). Half the change in each element's spin–orbit energy is La −0.34, Y +0.25, Ir +1.85, O +0.01. That splits what two elements cause together equally between them, and would add up to the first part if second order were exact. Here the shares add up to +1.76, which is far from it, so they are at best a rough guide to which element causes the anisotropy.", "Orbital moments are means over a site's atoms, projected on orthogonalised (Löwdin) atomic orbitals, in second variation, and positive where parallel to the atom's spin.", "The dipolar part is summed over the spin density of the run without spin–orbit coupling. It leaves out each atom's field on itself, taking an atom to be all the points that lie nearest to it.", "In its projected form, r²SCAN sees the spin density only along the direction that is being tested, so a tilt of the spins away from that direction has no exchange field.", "The finest k-mesh has 360 points, with a smearing of 0.05 eV. The directions are compared by their free energies at that smearing. The PAW data and the cutoff, of 627 eV, are the defaults of the DFT code.", "The remaining notes are on the crystal's structure and ground state.", "The ground state's band edges weren't searched for again with spin–orbit coupling, so its gap with that may be too wide.", "Without a U, the gap in r²SCAN of a compound with moments on an open d shell can be several times too narrow."]}, "run_times": {"this_property": ["r²SCAN single point (36 atoms, 45 k-points, spin-polarised): 80 s on 8 vCPUs (Intel Xeon).", "NumPy and SciPy, dipolar sum over the spin density: 43 s on 8 vCPUs (Intel Xeon).", "r²SCAN single point with force-theorem magnetic anisotropy, continued from the converged state (36 atoms, 45 k-points, 360-point k-mesh for the non-self-consistent bands, spin-polarised): 13 min on 8 vCPUs (Intel Xeon).", "Together these used 2.0 vCPU-hours."]}}